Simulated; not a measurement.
{"formula": "Nb2Ru2Zn", "space_group": "Cmcm", "property": "Bader charges", "method": {"name": "r²SCAN, with Bader's analysis of the density", "program": "our DFT code", "known_error": "In our tests on over 100 crystals, our DFT code's and VASP's mean charges of an element differed by 0.01 e in the median, and by about 0.3 e at most, in perchlorates, where our DFT code's match a calculation with all the electrons."}, "notes": ["Sites are numbered by element in the order of the structure's list, and are given only where an element's atoms differ by 0.05 e or more.", "A Bader charge is not an oxidation state: in a salt it's usually smaller, and in an alloy it also counts how the atoms share the space.", "Our own script averages the atoms' charges, and gives any maximum of the density on a bond between two like atoms of a non-metal or metalloid to those atoms.", "Electrons between the atoms, as in an electride, count as an atom's unless the density has a maximum there."], "values": {"mean_charges_e": {"Nb": 0.92, "Ru": -0.95, "Zn": 0.05}, "charges_of_unlike_sites_e": {"Nb1": 1.27, "Nb2": 0.58}, "mean_basin_volumes_Å3": {"Nb": 13.8, "Ru": 18.0, "Zn": 12.7}}, "structure": {"cell": {"a": 3.199, "b": 21.944, "c": 4.353}, "sites": [["Nb", "4c", 0, 0.0545, 0.25], ["Nb", "4c", 0, 0.2445, 0.25], ["Ru", "4c", 0, 0.4539, 0.25], ["Ru", "4c", 0, 0.6474, 0.25], ["Zn", "4c", 0, 0.8523, 0.25]], "relaxed_in": "r²SCAN", "starting_structure": "a calculated one from the Alexandria database"}, "ground_state": {"method": "r²SCAN", "program": "our DFT code", "energy_above_hull_meV_per_atom": 83, "magnetic_order": "none"}, "run_times": {"this_property": ["Our DFT code, r²SCAN single point with Bader charges (10 atoms, 720 k-points): 55 s on 4 vCPUs (AMD EPYC)."]}}